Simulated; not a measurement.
{"conductor": "TiN (rock salt)", "boundary": "Σ17 (410)[001] symmetric tilt boundary", "disorientation_deg": 28.1, "series": ["The resistance of grain boundaries in TiN (rock salt): symmetric tilt about [001]", "The resistance of the Σ17 (410)[001] symmetric tilt boundary in cubic conductors"], "method": "Landauer transmission at zero bias between two semi-infinite perfect crystals, from plane-wave PAW DFT in our DFT code, in r²SCAN, PBEsol and LAK (the meta-GGA of Lebeda, Aschebrock and Kümmel), all on one structure. The junction's potential comes from a slab of 188 atoms, with about 15 Å or more of each crystal, k-points that span 57 Å or more, Fermi–Dirac occupations at 300 K and no search for lower electronic states. Each crystal's potential comes from a bulk run of its own. The plane waves fade out smoothly around 510 eV in r²SCAN, 480 eV in PBEsol and 570 eV in LAK. The conductance per area, G, is averaged over the electrons' energies at 300 K, with the atoms at rest, and is summed over 386 inequivalent k-points in r²SCAN, which the program refined. With G₁ and G₂ the perfect crystals' ballistic conductances, the specific resistance is 1/G − (1/G₁ + 1/G₂)/2, a formula that takes the arriving electrons' directions to be randomised. 1 fΩ m² is 10⁻¹⁵ Ω m². In r²SCAN, PBEsol and LAK we left out the program's second self-consistent run, at 300 K and on refined k-points.", "structure_found_by": "The clean boundary is flat, ordered and at 0 K. 663 trials on interatomic potentials, ranked by the learned potential PET-MAD, proposed its forms, at the crystal's own composition. r²SCAN relaxed the best in a periodic bicrystal, whose boundaries are about 13 Å apart, and this is the lowest that ended soundly, or the simplest that ties with it. It was then set between two perfect crystals at r²SCAN's lattice, which were held at the offset of that bicrystal's grains, and r²SCAN relaxed the 20 Å between them again, in a slab with about 7 Å or more of each.", "tests": "On 15 ordered grain boundaries in 11 conductors, 25 Å of each crystal in the slab changed the resistance by at most 0.5%. Relaxing a region about 10 Å thicker around each of those boundaries changed its resistance by at most 2%. As a second code, SIESTA with TBtrans repeated 200 of our smaller ordered boundaries in PBEsol, on the same structures and by the same formula. Of those, 95 had a guest, and 183 were drawn at random. It gave no result on 2 more. Our DFT code's whole resistance differed from SIESTA's by a median 1.3%, and by at most 20%.", "lab_check": "We found no usable measurement of the resistance of a boundary or fault in such a compound. On elemental metals' clean boundaries this method missed its lab check, as in earlier studies, since real polycrystals resisted up to several times as much.", "doubts": ["Some of these results are doubtful; see the notes after them."], "results": {"r²SCAN": {"specific_resistance_fOhm_m2": 2.72, "conductance_per_fOhm_m2": 0.2796, "perfect_crystal's_ballistic_conductance_per_fOhm_m2": 1.17, "percent_of_channels_reflected": 76.1, "program's_estimate_of_the_k_sum's_error_in_the_conductance_percent": 0.8}, "PBEsol": {"specific_resistance_fOhm_m2": 2.61, "conductance_per_fOhm_m2": 0.2882, "perfect_crystal's_ballistic_conductance_per_fOhm_m2": 1.17, "percent_of_channels_reflected": 75.3, "program's_estimate_of_the_k_sum's_error_in_the_conductance_percent": 0.8}, "LAK": {"specific_resistance_fOhm_m2": 2.76, "conductance_per_fOhm_m2": 0.2768, "perfect_crystal's_ballistic_conductance_per_fOhm_m2": 1.17, "percent_of_channels_reflected": 76.4, "program's_estimate_of_the_k_sum's_error_in_the_conductance_percent": 0.8}}, "range_across_methods_as_percent_of_their_mean": 5.5, "resistivity_that_one_such_boundary_across_a_line_every_10_nm_would_add_uOhm_cm": {"r²SCAN": 27.2, "PBEsol": 26.1, "LAK": 27.6}, "copper_calculated_likewise": {"boundary": "Σ5 (210)[001] symmetric tilt boundary", "specific_resistance_fOhm_m2": {"r²SCAN": 0.142, "PBEsol": 0.14, "LAK": 0.146}, "this_boundary's_over_that": {"r²SCAN": 19, "PBEsol": 19, "LAK": 19}}, "the_boundary": {"about": "In r²SCAN, for the clean boundary in the periodic bicrystal. A bond joins unlike atoms within 2.64 Å. An atom is disturbed if its neighbours lie, as a root mean square, over a tenth of the shortest bond from their places in either grain.", "lattice_constants_A": [4.232, 4.232, 4.232], "energy_J_m2": 2.145, "excess_volume_A3_per_A2": 1.28, "repeat's_area_A2": 36.9, "the_boundary's_plane_is": "a glide plane", "disturbed_atoms_per_nm2": 54.2, "net_bonds_missing_per_nm2": 21.7, "shortest_distances_A": {"bicrystal": {"N–N": 2.87, "N–Ti": 1.95, "Ti–Ti": 2.83}, "bulk": {"N–N": 2.99, "N–Ti": 2.12, "Ti–Ti": 2.99}}}, "its_electrons": {"method": "r²SCAN", "percent_reflected_at_0.15_eV_below_the_Fermi_level_at_it_and_0.15_eV_above": [78, 76, 76], "least_and_most_Bader_charge_e": {"between_the_crystals": {"N": [-1.88, -1.74], "Ti": [1.74, 1.9]}, "in_the_lower_crystal": {"N": -1.83, "Ti": 1.83}}}, "structure": {"repeat_in_the_plane_A": [[4.2322, 0.0, 0.0], [-2.1161, 8.7249, 0.0]], "lower_crystal": {"fills_the_heights_below_A": 3.205, "vectors_A": [[-4.2322, 0.0, 0.0], [-2.1161, -8.7249, 0.0], [-2.1161, -2.0529, 0.5132]], "atoms_A": [["Ti", 1.058, 1.54, 3.975], ["N", 3.174, 0.0, 6.541]]}, "atoms_between_A": [["N", 1.058, 3.589, 3.447], ["Ti", 3.174, 3.598, 3.463], ["N", 3.174, 1.537, 3.962], ["Ti", 1.058, 1.544, 3.967], ["N", -1.058, 8.215, 4.496], ["Ti", 1.058, 8.201, 4.486], ["N", 1.058, 6.159, 5.013], ["Ti", -1.058, 6.15, 4.985], ["N", 3.174, 4.107, 5.529], ["Ti", 1.058, 4.103, 5.493], ["N", 1.058, 2.054, 6.028], ["Ti", 3.174, 2.049, 6.004], ["N", 3.174, -0.005, 6.519], ["Ti", 1.058, 0.003, 6.55], ["N", -1.058, 6.662, 7.037], ["Ti", 1.058, 6.67, 7.064], ["N", 1.058, 4.616, 7.56], ["Ti", -1.058, 4.615, 7.607], ["N", 3.174, 2.565, 8.085], ["Ti", 1.058, 2.577, 8.096], ["Ti", 3.174, 0.529, 8.54], ["N", 1.058, 0.513, 8.587], ["Ti", -1.058, 7.177, 9.08], ["N", 1.058, 7.191, 9.109], ["Ti", 1.058, 5.115, 9.606], ["N", -1.058, 5.135, 9.647], ["N", 1.058, 3.047, 10.155], ["Ti", 3.174, 3.006, 10.207], ["Ti", 1.058, 0.929, 10.525], ["N", 3.174, 0.997, 10.638], ["Ti", 1.058, 7.696, 11.036], ["N", -1.058, 7.754, 11.214], ["Ti", -1.058, 5.753, 11.579], ["N", 1.058, 5.732, 11.771], ["Ti", 1.058, 3.8, 12.105], ["N", 3.174, 3.665, 12.108], ["N", 1.058, 3.665, 14.055], ["Ti", 3.174, 3.8, 14.058], ["N", -1.058, 5.732, 14.392], ["Ti", 1.058, 5.753, 14.584], ["N", 1.058, 7.754, 14.949], ["Ti", -1.058, 7.696, 15.127], ["N", 1.058, 0.997, 15.525], ["Ti", 3.174, 0.929, 15.638], ["Ti", 1.058, 3.006, 15.956], ["N", 3.174, 3.047, 16.008], ["N", 1.058, 5.135, 16.516], ["Ti", -1.058, 5.115, 16.557], ["N", -1.058, 7.191, 17.054], ["Ti", 1.058, 7.177, 17.083], ["N", 3.174, 0.513, 17.576], ["Ti", 1.058, 0.529, 17.623], ["Ti", 3.174, 2.577, 18.067], ["N", 1.058, 2.565, 18.077], ["Ti", 1.058, 4.615, 18.556], ["N", -1.058, 4.616, 18.603], ["Ti", -1.058, 6.67, 19.099], ["N", 1.058, 6.662, 19.126], ["N", 1.058, -0.005, 19.644], ["Ti", 3.174, 0.003, 19.613], ["N", 3.174, 2.054, 20.134], ["Ti", 1.058, 2.049, 20.159], ["N", 1.058, 4.107, 20.634], ["Ti", 3.174, 4.103, 20.67], ["N", -1.058, 6.159, 21.15], ["Ti", 1.058, 6.15, 21.178], ["N", 1.058, 8.215, 21.667], ["Ti", -1.058, 8.201, 21.677], ["N", 1.058, 1.537, 22.2], ["Ti", 3.174, 1.544, 22.196], ["N", 3.174, 3.589, 22.716], ["Ti", 1.058, 3.598, 22.7]], "upper_crystal": {"fills_the_heights_above_A": 22.958, "vectors_A": [[4.2322, 0.0, 0.0], [2.1161, 8.7249, 0.0], [2.1161, 2.0529, 0.5132]], "atoms_A": [["Ti", 3.174, -1.54, 17.056], ["N", 1.058, 0.0, 19.622]]}}, "notes_on_the_results": {"doubts": ["In the transmission's longer slab r²SCAN leaves a force of 0.22 eV/Å on a relaxed atom."]}, "run_times": ["r²SCAN relaxation between two leads, in our DFT code (128 atoms): 251 s on 32 vCPUs (Intel Xeon).", "r²SCAN transmission in our DFT code (188 atoms): 747 s on 32 vCPUs (AMD EPYC).", "PBEsol transmission in our DFT code (188 atoms): 761 s on 32 vCPUs (AMD EPYC).", "LAK transmission in our DFT code (188 atoms): 2,191 s on 32 vCPUs (AMD EPYC 9755)."]}